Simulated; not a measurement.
{"material": "amorphous Nd₀.₆Sc₀.₄O₁.₂₉N₀.₁₄ on monolayer WSe₂", "family": "amorphous insulators on monolayer channels", "design": {"channel": "WSe2", "host": "Nd", "guest": "Sc", "share": 0.4, "nitrogen": 0.1}, "what": "one cell of amorphous Nd₀.₆Sc₀.₄O₁.₂₉N₀.₁₄", "formula": "Nd24Sc16N6O51", "method": "Quenched from the melt with the learned potential PET-MAD, which also gave the vibrations, and relaxed with its cell in r²SCAN (our DFT code). The gap with vibrations is from one snapshot, so its difference from the gap at rest is noisy. A gap is at Γ. It passes over one filled level for every 20 anions, and up to as many empty ones that are spread over fewer than ten atoms. The optical permittivity is from r²SCAN in VASP.", "check_against_measurements": {"summary": "This method failed its check, against 20 barriers for holes by photoemission on MoS₂ and WS₂ of one or more layers. A change of insulator was 1.31 eV off (root mean square), where 0.5 was allowed and predicting no change gives 1.28. The values were 1.0 eV off, and the worst, one each of TiO₂ and ZnO, 2.5 eV. Three changes of channel on silica were 0.95 eV off, against 0.57. Six conduction edges by internal photoemission were from 0.4 eV too low to 1.4 eV too high. These figures are from before hydrogen was tethered to the anions in the melt. The channel's gap, which the barrier for electrons subtracts, is unchecked, as are the density, the permittivity and the bonds.", "properties": {}}, "known_limit": "Where our DFT code holds a lanthanide's 4f shell in the core, it uses pslibrary's PAW files with an added f projector. That projector was set by agreement with VASP, so a repeat in VASP isn't wholly independent.", "caveats": ["The learned potential treated Nd as La. DFT has Nd with its 4f shell in the core, so the edges leave out any 4f levels.", "By our own rule, a cell is partly crystallised if its cations' strongest Bragg peak is over half a perfect crystal's. Glassy ones have 0.15 to 0.4 of it, and some lie between.", "The hybrid's gaps of these glasses can miss those of real films by about 2 eV either way. Silica's is 9.9 eV against a measured 8.9 (Afanas'ev and Stesmans, 2000)."], "quench_ps": 13.8, "partly_crystallised": false, "density_g_cm3": 5.703, "optical_permittivity_zz": 4.473, "gap_ev": {"r2scan": 2.991, "hse06": 3.793, "dielectric_dependent_pbe0": 4.323, "dielectric_dependent_pbe0_with_vibrations": 4.347}, "cations": {"Nd": {"anions_around": 6.417, "median_bond_angstrom": 2.435}, "Sc": {"anions_around": 5.312, "median_bond_angstrom": 2.095}}, "largest_force_left_ev_angstrom": 0.022, "structure_from_learned_potential": {"lattice_angstrom": [[11.515, 0.0, 0.0], [0.0, 11.515, 0.0], [0.0, 0.0, 11.515]], "sites_fractional": [["Nd", 0.2394, 0.8547, 0.5196], ["O", 0.7665, 0.2124, 0.9319], ["N", 0.1198, 0.4629, 0.3697], ["Sc", 0.5102, 0.5779, 0.4901], ["Nd", 0.4137, 0.0826, 0.2898], ["Nd", 0.5437, 0.6943, 0.7766], ["Sc", 0.7269, 0.383, 0.8808], ["Nd", 0.0823, 0.1079, 0.2886], ["O", 0.1357, 0.9474, 0.6773], ["O", 0.5219, 0.4031, 0.543], ["O", 0.1868, 0.5449, 0.842], ["Nd", 0.8076, 0.6714, 0.9668], ["O", 0.9208, 0.1126, 0.4045], ["Sc", 0.2096, 0.8591, 0.2399], ["O", 0.3831, 0.2574, 0.7076], ["Sc", 0.5366, 0.5098, 0.0349], ["Nd", 0.8289, 0.6688, 0.571], ["O", 0.7326, 0.9727, 0.4667], ["Nd", 0.575, 0.3417, 0.3322], ["Sc", 0.0219, 0.4895, 0.9319], ["O", 0.6807, 0.0082, 0.0459], ["O", 0.3283, 0.0629, 0.8451], ["Sc", 0.4068, 0.7061, 0.282], ["O", 0.6547, 0.8081, 0.9006], ["Sc", 0.4488, 0.0817, 0.6927], ["Nd", 0.7549, 0.0356, 0.2524], ["O", 0.6103, 0.071, 0.7538], ["O", 0.3514, 0.7405, 0.8311], ["Sc", 0.26, 0.0926, 0.0074], ["Nd", 0.0161, 0.65, 0.2741], ["Nd", 0.0593, 0.4689, 0.6673], ["O", 0.3888, 0.5396, 0.3529], ["Sc", 0.2842, 0.9058, 0.7887], ["O", 0.5462, 0.668, 0.1378], ["Nd", 0.581, 0.1827, 0.0261], ["Nd", 0.2915, 0.374, 0.887], ["O", 0.8274, 0.6098, 0.1843], ["Nd", 0.9533, 0.3271, 0.4221], ["O", 0.2198, 0.7038, 0.3347], ["N", 0.1365, 0.6739, 0.6082], ["Nd", 0.5447, 0.8937, 0.475], ["O", 0.911, 0.8549, 0.9391], ["O", 0.6399, 0.6066, 0.6189], ["O", 0.9244, 0.3033, 0.2146], ["O", 0.0808, 0.0839, 0.9373], ["Sc", 0.6645, 0.6136, 0.2574], ["Nd", 0.0289, 0.7789, 0.7711], ["O", 0.0837, 0.7877, 0.1393], ["O", 0.8839, 0.4705, 0.5571], ["N", 0.8645, 0.426, 0.9902], ["O", 0.1025, 0.5352, 0.0872], ["O", 0.38, 0.2894, 0.3077], ["Sc", 0.8194, 0.4335, 0.1536], ["O", 0.5117, 0.1079, 0.5146], ["Nd", 0.9327, 0.939, 0.5077], ["Nd", 0.2497, 0.4158, 0.2058], ["O", 0.4233, 0.0593, 0.0804], ["N", 0.3971, 0.9184, 0.6459], ["O", 0.6762, 0.5184, 0.4026], ["O", 0.257, 0.4639, 0.6023], ["N", 0.9371, 0.5999, 0.8175], ["O", 0.0895, 0.2736, 0.5785], ["O", 0.1909, 0.0075, 0.1468], ["O", 0.8876, 0.0823, 0.6907], ["O", 0.5812, 0.9331, 0.2619], ["Nd", 0.9504, 0.2235, 0.0179], ["O", 0.2418, 0.2595, 0.0522], ["Nd", 0.2974, 0.2843, 0.51], ["Nd", 0.0724, 0.1373, 0.7331], ["O", 0.4278, 0.5158, 0.7744], ["Nd", 0.7153, 0.1408, 0.5883], ["N", 0.639, 0.4427, 0.1626], ["Nd", 0.234, 0.681, 0.0042], ["O", 0.6502, 0.559, 0.9043], ["O", 0.8551, 0.8337, 0.6744], ["O", 0.386, 0.6741, 0.5627], ["Sc", 0.5099, 0.3757, 0.7204], ["O", 0.7439, 0.293, 0.4588], ["O", 0.367, 0.8808, 0.3553], ["Sc", 0.289, 0.6138, 0.7041], ["O", 0.5442, 0.3519, 0.9133], ["O", 0.3598, 0.4983, 0.0451], ["O", 0.9395, 0.0455, 0.1367], ["Sc", 0.2314, 0.5733, 0.4586], ["O", 0.2455, 0.1194, 0.4053], ["O", 0.5575, 0.7101, 0.3761], ["Nd", 0.7673, 0.98, 0.8557], ["O", 0.6119, 0.1741, 0.2283], ["O", 0.0727, 0.3345, 0.8476], ["Nd", 0.5318, 0.8728, 0.0723], ["O", 0.3422, 0.7874, 0.1382], ["O", 0.898, 0.7528, 0.4112], ["Sc", 0.7103, 0.431, 0.5577], ["O", 0.6894, 0.3479, 0.711], ["O", 0.097, 0.9225, 0.3688], ["Sc", 0.0392, 0.9306, 0.0342], ["O", 0.161, 0.8536, 0.9169]]}, "structure_after_r2scan": {"lattice_angstrom": [[11.271, 0.206, 0.016], [0.206, 11.725, -0.135], [0.016, -0.135, 11.2]], "sites_fractional": [["Nd", 0.2478, 0.837, 0.5267], ["O", 0.7634, 0.2095, 0.929], ["N", 0.0962, 0.4928, 0.3649], ["Sc", 0.5142, 0.577, 0.4888], ["Nd", 0.4143, 0.0843, 0.2772], ["Nd", 0.5394, 0.687, 0.7724], ["Sc", 0.7232, 0.3796, 0.8866], ["Nd", 0.061, 0.0995, 0.2848], ["O", 0.1369, 0.9357, 0.6768], ["O", 0.5269, 0.4039, 0.5385], ["O", 0.1873, 0.5366, 0.8453], ["Nd", 0.8024, 0.6656, 0.9628], ["O", 0.9121, 0.1103, 0.4213], ["Sc", 0.2179, 0.8683, 0.2476], ["O", 0.3825, 0.2596, 0.7126], ["Sc", 0.5331, 0.5105, 0.0367], ["Nd", 0.8409, 0.6623, 0.569], ["O", 0.7235, 0.9877, 0.4714], ["Nd", 0.5815, 0.3473, 0.3271], ["Sc", 0.0254, 0.485, 0.9382], ["O", 0.6856, 0.0025, 0.0375], ["O", 0.3023, 0.0684, 0.8294], ["Sc", 0.4084, 0.701, 0.2767], ["O", 0.6476, 0.8027, 0.8952], ["Sc", 0.4402, 0.0795, 0.6866], ["Nd", 0.7496, 0.043, 0.2585], ["O", 0.6105, 0.0774, 0.7354], ["O", 0.3456, 0.7314, 0.8351], ["Sc", 0.2584, 0.0954, 0.0099], ["Nd", 0.0174, 0.6608, 0.269], ["Nd", 0.066, 0.4566, 0.6753], ["O", 0.3923, 0.5374, 0.3478], ["Sc", 0.2855, 0.9001, 0.793], ["O", 0.5492, 0.6695, 0.135], ["Nd", 0.5817, 0.1738, 0.0172], ["Nd", 0.302, 0.3726, 0.8939], ["O", 0.8318, 0.6166, 0.1764], ["Nd", 0.9759, 0.3303, 0.4185], ["O", 0.2247, 0.7115, 0.3393], ["N", 0.1347, 0.6706, 0.6093], ["Nd", 0.5451, 0.8967, 0.4725], ["O", 0.9033, 0.8472, 0.9385], ["O", 0.6505, 0.6068, 0.6175], ["O", 0.927, 0.2938, 0.2125], ["O", 0.0812, 0.0795, 0.9482], ["Sc", 0.6703, 0.6149, 0.2567], ["Nd", 0.0285, 0.7705, 0.7723], ["O", 0.0868, 0.8028, 0.1445], ["O", 0.894, 0.4657, 0.5638], ["N", 0.8679, 0.4187, 0.9899], ["O", 0.0948, 0.5459, 0.0925], ["O", 0.3908, 0.2855, 0.3132], ["Sc", 0.8332, 0.4375, 0.1592], ["O", 0.4395, 0.106, 0.4997], ["Nd", 0.9351, 0.9351, 0.5146], ["Nd", 0.2412, 0.3991, 0.2176], ["O", 0.4307, 0.048, 0.0574], ["N", 0.4106, 0.9065, 0.6557], ["O", 0.6862, 0.5188, 0.4007], ["O", 0.2597, 0.46, 0.593], ["N", 0.9395, 0.5966, 0.82], ["O", 0.0994, 0.2674, 0.5914], ["O", 0.2234, 0.0247, 0.1738], ["O", 0.8986, 0.0734, 0.6997], ["O", 0.5777, 0.9416, 0.2624], ["Nd", 0.9422, 0.2194, 0.0153], ["O", 0.2559, 0.259, 0.0535], ["Nd", 0.3022, 0.2818, 0.508], ["Nd", 0.09, 0.1305, 0.741], ["O", 0.4311, 0.51, 0.7768], ["Nd", 0.7441, 0.1504, 0.5936], ["N", 0.6486, 0.4472, 0.1602], ["Nd", 0.2309, 0.678, 0.0103], ["O", 0.6472, 0.5537, 0.9012], ["O", 0.8536, 0.8294, 0.6762], ["O", 0.3887, 0.6695, 0.5724], ["Sc", 0.5125, 0.3697, 0.7168], ["O", 0.7487, 0.2933, 0.4524], ["O", 0.3674, 0.8876, 0.3596], ["Sc", 0.2886, 0.6037, 0.7089], ["O", 0.5373, 0.348, 0.9173], ["O", 0.3538, 0.499, 0.0563], ["O", 0.9286, 0.0427, 0.138], ["Sc", 0.2233, 0.5748, 0.4567], ["O", 0.1633, 0.2497, 0.3455], ["O", 0.5568, 0.7124, 0.3795], ["Nd", 0.7597, 0.9636, 0.842], ["O", 0.6051, 0.1758, 0.2217], ["O", 0.0815, 0.3272, 0.8541], ["Nd", 0.5375, 0.8715, 0.0708], ["O", 0.3451, 0.7895, 0.1338], ["O", 0.8937, 0.7619, 0.4114], ["Sc", 0.7201, 0.4297, 0.5576], ["O", 0.6966, 0.341, 0.7094], ["O", 0.1112, 0.9354, 0.3913], ["Sc", 0.0275, 0.9247, 0.0293], ["O", 0.1556, 0.8482, 0.9167]]}, "run_times": ["r²SCAN and HSE06 on the channel in our DFT code, 2 runs (3 to 12 atoms): 24 to 45 s each on 16 vCPUs (AMD EPYC, Intel Xeon).", "melt, quench and vibrations of the glass with PET-MAD, 6 runs (97 atoms): 1,267 to 1,972 s each on 4 vCPUs (AMD EPYC, Intel Xeon).", "r²SCAN relaxation of the glass in our DFT code, 6 runs (97 atoms): 132 to 431 s each on 16 vCPUs (AMD EPYC, Intel Xeon).", "levels of the glass in our DFT code, once with HSE06 and twice with dielectric-dependent PBE0, 6 runs (97 atoms): 214 to 606 s each on 16 vCPUs (AMD EPYC, Intel Xeon).", "melt and quench of the film with PET-MAD, 16 runs (133 atoms): 885 to 2,456 s each on 4 vCPUs (AMD EPYC, Intel Xeon).", "relaxation of the sheet on the film with PET-MAD and D3, 16 runs (169 atoms): 259 to 741 s each on 4 vCPUs (AMD EPYC, Intel Xeon).", "r²SCAN+rVV10 relaxation of the stack in our DFT code, 15 runs (169 atoms): 97 to 375 s each on 16 vCPUs (AMD EPYC, Intel Xeon).", "r²SCAN+rVV10 relaxation of the stack in our DFT code, with no result as it stopped with an error, 2 runs: 35 to 36 s each on 16 vCPUs (AMD EPYC)."]}